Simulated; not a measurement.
{"formula": "IrAu4Zn5", "space_group": "P4/mmm", "property": "electric field gradients and quadrupole couplings", "method": {"name": "r²SCAN", "program": "dft", "known_error": "These runs use's own PAW data, which differ from the ground state's."}, "notes": ["The gradients are for atoms at rest. Vzz is the tensor's principal value of largest size. A coupling is the size of eQVzz/h, for the isotope's tabulated quadrupole moment Q (Stone, IAEA, INDC(NDS)-0833, 2021). A site's number counts its element's sites in the structure's order.", "Spin–orbit coupling is left out, which can move the gradients at and beside Ir and Au. In our tests it moved some heavy elements' by next to nothing, and Bi's in Bi₂Se₃ by over half."], "caution": "Some of these results are doubtful; see the notes after them.", "values": {"sites": {"Ir": {"Vzz_1e21_V_per_m2": 10.9, "asymmetry": 0.0, "isotope": "191Ir", "quadrupole_coupling_size_MHz": 216, "highest_NQR_line_MHz": 108}, "Au1": {"Vzz_1e21_V_per_m2": -2.61, "asymmetry": 0.0, "Vzz_axis": "along c", "isotope": "197Au", "quadrupole_coupling_size_MHz": 34.5, "highest_NQR_line_MHz": 17.3}, "Au2": {"Vzz_1e21_V_per_m2": 6.1, "asymmetry": 0.0, "Vzz_axis": "along c", "isotope": "197Au", "quadrupole_coupling_size_MHz": 80.6, "highest_NQR_line_MHz": 40.3}, "Zn1": {"Vzz_1e21_V_per_m2": 0.23, "asymmetry": 0.0, "isotope": "67Zn", "quadrupole_coupling_size_MHz": 0.68, "highest_NQR_line_MHz": 0.204}, "Zn2": {"Vzz_1e21_V_per_m2": 1.69, "asymmetry": 0.0, "isotope": "67Zn", "quadrupole_coupling_size_MHz": 4.98, "highest_NQR_line_MHz": 1.49}, "Zn3": {"Vzz_1e21_V_per_m2": -0.63, "asymmetry": 0.0, "isotope": "67Zn", "quadrupole_coupling_size_MHz": 1.86, "highest_NQR_line_MHz": 0.559}}}, "structure": {"cell": {"a": 3.052, "c": 16.297}, "sites": [["Ir", "1a", 0, 0, 0], ["Au", "2g", 0, 0, 0.1921], ["Au", "2g", 0, 0, 0.3982], ["Zn", "1d", 0.5, 0.5, 0.5], ["Zn", "2h", 0.5, 0.5, 0.0887], ["Zn", "2h", 0.5, 0.5, 0.2949]], "relaxed_in": "r²SCAN", "starting_structure": "a calculated one from the Alexandria database"}, "ground_state": {"method": "r²SCAN", "program": "dft", "energy_above_hull_meV_per_atom": 12, "magnetic_order": "none"}, "notes_on_the_results": {"notes": ["At Au2, a coarser mesh of k-points changes the gradient by 6%.", "By Löwdin's projections in the DFT code, Au1's d orbitals hold 9.78 electrons, and dxy + dx²−y² − (dxz + dyz)/2 − dz² is 0.00, with z along the axis of Vzz; Au2's d orbitals hold 9.79 electrons, and dxy + dx²−y² − (dxz + dyz)/2 − dz² is 0.00, with z along the axis of Vzz. These counts move charge from anions to cations, so they compare only between sites with like neighbours, and to about 0.03 electron. A positive imbalance makes Vzz more positive, but uneven p orbitals, which aren't counted, often outweigh it.", "The gradient at Au1 and Au2 is less sure than the known error says. Those of linear gold(I) were 11 to 38% too small, and those of square-planar gold(III) up to 1.9 mm/s off, most of all where the measured one is near zero.", "The gradient at Ir is less sure than the known error says.", "At Ir, Zn1, Zn2 and Zn3, a coarser mesh of k-points may change the gradient by up to a quarter, or by 0.04 × 10²¹ V/m² where it is small."]}, "run_times": {"this_property": ["r²SCAN single point with electric field gradients (10 atoms, 2,646 k-points): 77 s on 4 vCPUs (Intel Xeon).", "r²SCAN single point with electric field gradients on a coarser k-mesh as a check (10 atoms, 1,350 k-points): 28 s on 4 vCPUs (Intel Xeon).", "r²SCAN single point (10 atoms, 576 k-points): 27 s on 4 vCPUs (AMD EPYC).", "Together these used 8.8 vCPU-minutes."]}}